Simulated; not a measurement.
{"formula": "Ca5PdIn4", "space_group": "P4/mmm", "property": "electric field gradients and quadrupole couplings", "method": {"name": "r²SCAN", "program": "our DFT code", "known_error": "In our tests on 74 crystals, 83 quadrupole couplings of various elements lay typically 10% from the measured ones, and within 25% four times in five, though small ones can be far off."}, "notes": ["The gradients are for atoms at rest. Vzz is the tensor's principal value of largest size. A coupling is the size of eQVzz/h, for the isotope's tabulated quadrupole moment Q (Stone, IAEA, INDC(NDS)-0833, 2021). A site's number counts its element's sites in the structure's order.", "Spin–orbit coupling is left out, which can move the gradients at and beside In. In our tests it moved some heavy elements' by next to nothing, and Bi's in Bi₂Se₃ by over half.", "The gradient at Pd is what is left of large parts that cancel. In our repeats of gradients over 0.3 × 10²¹ V/m² that passed our other checks, our DFT code's and VASP's sizes differed by over a quarter at 3 of 36 sites of Pd and 12 of 55 of Pt."], "caution": "Some of these results are doubtful; see the notes after them.", "values": {"sites": {"Ca1": {"Vzz_1e21_V_per_m2": null}, "Ca2": {"Vzz_1e21_V_per_m2": 0.0}, "Ca3": {"Vzz_1e21_V_per_m2": 0.55, "asymmetry": 0.0, "isotope": "43Ca", "quadrupole_coupling_size_MHz": 0.54, "highest_NQR_line_MHz": 0.116}, "Pd": {"Vzz_1e21_V_per_m2": -4.23, "asymmetry": 0.0, "isotope": "105Pd", "quadrupole_coupling_size_MHz": 67.5, "highest_NQR_line_MHz": 20.2}, "In1": {"Vzz_1e21_V_per_m2": -1.82, "asymmetry": 0.0, "Vzz_axis": "along c", "isotope": "115In", "quadrupole_coupling_size_MHz": 34.0, "highest_NQR_line_MHz": 5.67}, "In2": {"Vzz_1e21_V_per_m2": -1.13, "asymmetry": 0.0, "Vzz_axis": "along c (towards a neighbouring Pd)", "isotope": "115In", "quadrupole_coupling_size_MHz": 21.1, "highest_NQR_line_MHz": 3.51}}}, "structure": {"cell": {"a": 3.733, "c": 19.236}, "sites": [["Ca", "1a", 0, 0, 0], ["Ca", "2g", 0, 0, 0.2079], ["Ca", "2g", 0, 0, 0.4137], ["Pd", "1d", 0.5, 0.5, 0.5], ["In", "2h", 0.5, 0.5, 0.1046], ["In", "2h", 0.5, 0.5, 0.3108]], "relaxed_in": "r²SCAN", "starting_structure": "a calculated one from the Alexandria database"}, "ground_state": {"method": "r²SCAN", "program": "our DFT code", "energy_above_hull_meV_per_atom": 40, "magnetic_order": "none"}, "notes_on_the_results": {"notes": ["In 10²¹ V/m², Vzz comes out as −0.21 (asymmetry 0.00) at Ca1. That isn't given as a value, since it changes much with the k-points.", "At In1, a coarser mesh of k-points changes the gradient by 15%.", "By Löwdin's projections, In1's p orbital along the axis of Vzz holds 0.82 electrons, and the two across it 0.77 each on average; In2's p orbital along the axis of Vzz holds 0.84 electrons, and the two across it 0.77 each on average. These counts move charge from anions to cations, so they compare only between sites with like neighbours, and to about 0.03 electron. In our tests an imbalance of under 0.2 electron followed the gradient poorly.", "At Ca2, Vzz is under 0.005 in size, and is counted as zero.", "At Ca3 and Pd, a coarser mesh of k-points may change the gradient by up to a quarter, or by 0.04 × 10²¹ V/m² where it is small."]}, "run_times": {"this_property": ["Our DFT code, r²SCAN single point with electric field gradients, 2 runs (10 atoms): 11 s (864 k-points) and 15 s (1,452 k-points) on 16 vCPUs (AMD EPYC).", "Our DFT code, r²SCAN single point (10 atoms, 507 k-points): 26 s on 4 vCPUs (AMD EPYC).", "Together these used 8.7 vCPU-minutes."]}}